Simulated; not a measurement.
{"formula": "MgTa2O6", "space_group": "P4_2/mnm", "property": "relaxed structure and ground state", "method": {"name": "B3LYP", "program": "dft", "in_general": "The crystal is relaxed with density functional theory in a plane-wave PAW code, using B3LYP, a hybrid functional that was fitted to molecules, with a fifth of exact exchange, with spin. DFT starts from a learned potential's guess (PET-MAD or PET-OMat) where that lies near the starting structure, and from the starting structure too where the guess goes far. A few collinear magnetic orders are tried wherever a moment survives, and the relaxation keeps the starting symmetry unless such an order lowers it. All this is at 0 K, for perfectly ordered crystals, without zero-point energy, spin–orbit coupling, a Hubbard U or long-range dispersion forces. Here r²SCAN relaxes each crystal first and searches its magnetic orders. B3LYP then relaxes it again on a coarser k-mesh, and its energy is corrected to the usual mesh by the change that r²SCAN shows between the two. In HSE06, where we tested it, that leaves an error of about 2 meV per atom in an insulator, and up to 20 in a metal. Where both functionals give a crystal no moments and a gap of over 0.15 eV, and r²SCAN shows that the coarser mesh displaces its structure, that is corrected in the same way."}, "values": {"volume_Å3_per_atom": 11.63, "density_g_per_cm3": 7.65, "formation_energy_eV_per_atom": -3.176, "band_gap_eV": 4.67, "least_direct_gap_eV": 4.7, "magnetic_order": "none"}, "structure": {"cell": {"a": 4.758, "c": 9.246}, "sites": [["Mg", "2a", 0, 0, 0], ["Ta", "4e", 0, 0, 0.3319], ["O", "4f", 0.3119, 0.3119, 0], ["O", "8j", 0.2976, 0.2976, 0.3236]], "relaxed_in": "B3LYP", "starting_structure": "a measured one from the Crystallography Open Database", "before_relaxation": {"space_group": "P4_2/mnm", "cell": {"a": 4.719, "c": 9.2}, "sites": [["Mg", "2a", 0, 0, 0], ["Ta", "4e", 0, 0, 0.3319], ["O", "4f", 0.308, 0.308, 0], ["O", "8j", 0.297, 0.297, 0.323]]}}, "measured": ["Measured at an unlisted temperature: a = 4.719 Å and c = 9.200 Å (Journal of Solid State Chemistry 142, 263, 1999; COD 2002433). The relaxed volume is 2.2% larger. In the measured cell, the relaxed fractional coordinates put every atom within 0.03 Å of its measured place."], "notes_on_the_results": {"notes": ["Relaxed MgTa₂O₆: space group P4_2/mnm, 18 atoms in the primitive cell, 11.63 Å³ per atom, 7.65 g/cm³", "Neighbours: Mg has 6 O (2 at 2.10 and 4 at 2.12 Å) [MgO₆ octahedron, angles 80 to 100°]. Ta has 6 O (2 at 1.98 and 4 at 2.00 Å) [TaO₆ octahedron, angles 78 to 97°]. O1 has 2 Ta at 2.00 Å and 1 Mg at 2.10 Å. O2 has 2 Ta at 1.98 and 2.00 Å and 1 Mg at 2.12 Å. The shortest Mg–Ta distance is 3.07 Å and Ta–Ta 3.11 Å.", "Formation energy: −3.176 eV per atom, from hcp Mg (space group P6_3/mmc), bcc Ta (space group Im-3m) and O₂ molecules.", "Magnetism: no moments.", "r²SCAN had relaxed the crystal to 11.40 Å³ per atom.", "Band gap (B3LYP): 4.67 eV, indirect, from Γ to a point near k = (0.2, 0, 0). At their nearest, the two edges' k-points lie 0.26 Å⁻¹ apart. The least direct gap is 4.70 eV, at Γ. On this structure r²SCAN's gap is 3.33 eV, and its least direct gap is 3.35 eV. Here k is in the reciprocal axes of the conventional cell."]}, "run_times": {"this_calculation": ["r²SCAN single point, 4 runs (18 atoms): from 6 s (18 k-points) to 16 s (192 k-points) on 4 vCPUs, summing to 40 s.", "r²SCAN relaxation (18 atoms, 75 k-points, 6 steps): 8 s on 4 vCPUs (Intel Xeon 6975P-C).", "B3LYP relaxation (18 atoms, 18 k-points, 6 steps): 32 s on 16 vCPUs (AMD EPYC).", "r²SCAN single point with band energies (18 atoms, 75 k-points, bands at 59 k-points): 6 s on 16 vCPUs (Intel Xeon).", "r²SCAN single point with band energies, 2 runs (18 atoms, 75 k-points): 7 s (bands at 7 k-points) and 8 s (bands at 10 k-points) on 4 vCPUs (AMD EPYC).", "B3LYP single point with band energies (18 atoms, 32 k-points, bands at 1 k-point): 19 s on 16 vCPUs (Intel Xeon).", "Together these used 19 vCPU-minutes."]}}